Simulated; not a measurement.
{"material": "amorphous Al₀.₆Sr₀.₄O₁.₃ on GaN", "family": "amorphous insulators on GaN and silicon carbide", "design": {"channel": "GaN", "host": "Al", "guest": "Sr", "share": 0.4, "nitrogen": 0}, "what": "band alignment of amorphous Al₀.₆Sr₀.₄O₁.₃ on GaN(0001)", "method": "The line-up is the mean of 10 stacks in r²SCAN, and the insulator's edges are the median of 6 vibrating cells in dielectric-dependent PBE0. All were quenched with the learned potential PET-MAD. The channel's edges are HSE06's, with spin–orbit coupling. The code is our DFT code, but for the channel's lattice and spin–orbit shift and the permittivity, which are VASP's. The interfaces are abrupt, with no interlayer. A stack has a gap if r²SCAN gives it over 0.3 eV at its one k-point. The others are averaged in, and the barriers are unsound if they are the majority. VASP is version 6.6.1, in our patched build r9 for the channel, and our patched build r10 for the permittivity. Stacks and cells of the glass are tested by their structures, with limits of our own, and those that fail are left out of the means. A stack fails if no chain of bonds leads through its insulator, if it holds a molecule of N₂, or if it partly crystallised. A cell of the glass fails for either of the last two reasons, and also counts as partly crystallised if neighbouring cations' bond-order vectors q₆ overlap by over 0.5 on average. One with a bond between two anions is also run in r²SCAN on 2×2×2 k-points, and fails unless it has a gap of at least 0.5 eV there. Any that fail several tests are counted under only one. The method's own check against measurements was made without these tests. PET-MAD gives forces in two ways, as the gradient of its energy and by a quicker direct prediction, which needn't agree with it. The glass alone was quenched with the gradient. The stacks, and the glasses in the method's own check against measurements, were quenched with the direct forces. On average, the middles of the stacks' films are 93% as dense as the glass. The optical permittivity is from r²SCAN in VASP.", "check_against_measurements": {"summary": "Barriers for holes were compared with 18 photoemission values from three groups, mostly of simple oxides on GaN. A change of insulator within one group's values was 0.63 eV off, against 1.03 eV for predicting no change, but among the metal oxides alone it was hardly better than predicting no change. Barriers for electrons failed the same check (1.6 eV off, no better than no change), and oxynitrides, the interface's own dipole and the other properties are unchecked.", "properties": {"barrier for holes": {"bar": "missed, with an error in a change of 0.63 eV, where 0.5 was allowed and predicting no change gives 1.03", "least_change_taken_as_resolved": "0.65 eV"}}, "failed": {"barrier for electrons": "an error in a change of 1.63 eV, against a bar of 0.50 and 1.60 for predicting no change"}}, "known_limit": "Against 12 measured cases on GaN and SiC, ten of this method's conduction edges were within about 0.8 eV, as often high as low. MgO's was about 3 eV too low, and that of an oxide of Al and Ti 1.5 eV too high. So a change in the barrier for electrons between insulators was no better than predicting none.", "caveats": ["By our own rule, a cell is partly crystallised if its cations' strongest Bragg peak is over half a perfect crystal's. Glassy ones have 0.15 to 0.4 of it, and some lie between.", "The hybrid's gaps of these glasses can miss those of real films by about 2 eV either way. Silica's is 9.9 eV against a measured 8.9 (Afanas'ev and Stesmans, 2000), and MgO's barriers on GaN are 2.3 eV for holes and 0.1 for electrons, against a measured 1.2 and 2.8 (Supardan and colleagues, 2019)."], "against_photoemission": "This very pair wasn't compared. In the check's Al₂O₃ on GaN, the insulator's conduction edge over the channel's valence edge is 0.13 eV above the median of 3 series of measurements (whose values span 0.8 eV), and the barrier for holes is within 0.1 eV of the median of 2 series of measurements (whose values span 0.8 eV). In the check's Al₀.₆₄Ti₀.₃₆O₁.₆₈ on GaN, the insulator's conduction edge over the channel's valence edge is 1.55 eV above one group's measured value, and the barrier for holes is 0.66 eV above one group's measured value. This design may miss by another amount.", "percent_of_stacks_with_a_gap": 100.0, "channel_gap_ev": 3.154, "values": {"electron_barrier_ev": 2.008, "hole_barrier_ev": 1.254, "insulator_gap_ev": 6.416, "density_g_cm3": 3.455, "optical_permittivity": 2.726}, "standard_errors_of_sampling": {"electron_barrier_ev": 0.164, "hole_barrier_ev": 0.16, "insulator_gap_ev": 0.104, "density_g_cm3": 0.026, "optical_permittivity": 0.016}, "tests_of_the_structures": {"stacks": {"calculated": 10, "passed": 10}, "cells_of_the_glass": {"calculated": 6, "passed": 6}}, "definitions": "The barrier for holes is the channel's valence edge less the insulator's, and that for electrons is the insulator's conduction edge less the channel's. By our own rule, the glass's valence edge passes over one filled level for every 20 anions, which in oxides usually puts it 0.2 to 0.7 eV under the highest, and with nitrogen can put it further. Its conduction edge passes over up to as many empty levels that are spread over fewer than ten atoms.", "run_times": ["r²SCAN and HSE06 on the channel's crystal in our DFT code (4 atoms): 11 s on 16 vCPUs (Intel Xeon).", "melt and quench of the insulator on the channel with PET-MAD, 10 runs (299 atoms): 1,103 to 1,937 s each on 16 vCPUs (AMD EPYC).", "r²SCAN relaxation of the stack in our DFT code, 10 runs (389 atoms): 391 to 664 s each on 16 vCPUs (AMD EPYC, Intel Xeon).", "melt, quench and vibrations of the glass with PET-MAD, on its energy's gradient, 6 runs (115 atoms): 4,241 to 4,320 s each on 4 vCPUs (AMD EPYC).", "r²SCAN relaxation of the glass in our DFT code, 6 runs (115 atoms): 135 to 462 s each on 16 vCPUs (AMD EPYC, Intel Xeon).", "levels of the glass in our DFT code, once with HSE06 and twice with dielectric-dependent PBE0, 6 runs (115 atoms): 207 to 743 s each on 16 vCPUs (AMD EPYC, Intel Xeon)."]}